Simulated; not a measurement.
{"formula": "Zr6Os7Al16", "space_group": "Fm-3m", "property": "Bader charges", "method": {"name": "r²SCAN, with Bader's analysis of the density", "program": "our DFT code", "known_error": "In our tests on over 100 crystals, our DFT code's and VASP's mean charges of an element differed by 0.01 e in the median, and by about 0.3 e at most, in perchlorates, where our DFT code's match a calculation with all the electrons."}, "notes": ["Sites are numbered by element in the order of the structure's list, and are given only where an element's atoms differ by 0.05 e or more.", "A Bader charge is not an oxidation state: in a salt it's usually smaller, and in an alloy it also counts how the atoms share the space.", "Our own script averages the atoms' charges, and gives any maximum of the density on a bond between two like atoms of a non-metal or metalloid to those atoms.", "Electrons between the atoms, as in an electride, count as an atom's unless the density has a maximum there.", "The values leave out spin–orbit coupling."], "structure": {"cell": {"a": 12.321}, "sites": [["Zr", "24e", 0.291, 0, 0], ["Os", "4a", 0, 0, 0], ["Os", "24d", 0, 0.25, 0.25], ["Al", "32f", 0.1199, 0.1199, 0.1199], ["Al", "32f", 0.3356, 0.3356, 0.3356]], "relaxed_in": "r²SCAN", "starting_structure": "a calculated one from the Open Quantum Materials Database"}, "values": {"mean_charges_e": {"Zr": 1.38, "Os": -5.08, "Al": 1.7}, "charges_of_unlike_sites_e": {"Os1": -4.88, "Os2": -5.12, "Al1": 1.83, "Al2": 1.58}, "mean_basin_volumes_Å3": {"Zr": 16.2, "Os": 36.5, "Al": 7.2}}, "ground_state": {"method": "r²SCAN", "program": "our DFT code", "energy_above_hull_meV_per_atom": 17, "magnetic_order": "none"}, "run_times": {"this_property": ["Our DFT code, r²SCAN single point with Bader charges (29 atoms, 6×6×6 k-mesh): 36 s on 16 vCPUs (AMD EPYC)."]}}